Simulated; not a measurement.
{"formula": "C22H16Ag4N14O12", "space_group": "P-1", "property": "Bader charges", "method": {"name": "r²SCAN+rVV10, with Bader's analysis of the density", "program": "our DFT code", "known_error": "In our tests on over 100 crystals, our DFT code's and VASP's mean charges of an element differed by 0.01 e in the median, and by about 0.3 e at most, in perchlorates, where our DFT code's match a calculation with all the electrons."}, "notes": ["Sites are numbered by element in the order of the structure's list, and are given only where an element's atoms differ by 0.05 e or more.", "A Bader charge is not an oxidation state: in a salt it's usually smaller, and in an alloy it also counts how the atoms share the space.", "Our own script averages the atoms' charges, and gives any maximum of the density on a bond between two like atoms of a non-metal or metalloid to those atoms.", "The remaining notes are on the crystal's structure and ground state.", "r²SCAN+rVV10 puts Cu's and Ag's filled d levels too high, so such a compound's gap is typically 0.6 to 1.1 eV too narrow, and can close."], "structure": {"cell": {"a": 6.54, "b": 10.419, "c": 11.444, "alpha": 64.71, "beta": 88.67, "gamma": 72.2}, "sites": [["Ag", "2i", 0.1327, 0.2982, 0.4444], ["Ag", "2i", 0.2535, 0.4675, 0.5594], ["C", "2i", 0.1751, 0.8901, 0.411], ["C", "2i", 0.2226, 0.7995, 0.6336], ["C", "2i", 0.2304, 0.4314, 0.1703], ["C", "2i", 0.2451, 0.174, 0.7648], ["C", "2i", 0.2475, 0.0845, 0.9985], ["C", "2i", 0.254, 0.3359, 0.8575], ["C", "2i", 0.2588, 0.5836, 0.2677], ["C", "2i", 0.2664, 0.6748, 0.0354], ["C", "2i", 0.32, 0.9669, 0.3962], ["C", "2i", 0.3688, 0.8732, 0.6268], ["C", "2i", 0.4222, 0.9596, 0.5058], ["O", "2i", 0.2036, 0.3171, 0.1755], ["O", "2i", 0.239, 0.1445, 0.6718], ["O", "2i", 0.2493, 0.9848, 0.1072], ["O", "2i", 0.26, 0.4569, 0.8489], ["O", "2i", 0.2736, 0.6121, 0.3626], ["O", "2i", 0.2796, 0.7718, 0.9291], ["N", "2i", 0.1263, 0.8069, 0.5276], ["N", "2i", 0.2379, 0.4554, 0.2781], ["N", "2i", 0.2445, 0.0652, 0.888], ["N", "2i", 0.2493, 0.2231, 0.9785], ["N", "2i", 0.2514, 0.3082, 0.7522], ["N", "2i", 0.2544, 0.5397, 0.0525], ["N", "2i", 0.2601, 0.6944, 0.1466], ["H", "2i", 0.0933, 0.8962, 0.3271], ["H", "2i", 0.1786, 0.733, 0.7265], ["H", "2i", 0.2472, 0.9617, 0.8976], ["H", "2i", 0.2424, 0.2491, 0.0565], ["H", "2i", 0.2521, 0.5181, 0.9726], ["H", "2i", 0.2669, 0.7952, 0.1392], ["H", "2i", 0.3489, 0.032, 0.2987], ["H", "2i", 0.4375, 0.8625, 0.7165]], "relaxed_in": "r²SCAN+rVV10", "starting_structure": "a measured one from the Crystallography Open Database"}, "values": {"mean_charges_e": {"Ag": 0.61, "C": 1.17, "O": -1.24, "N": -1.32, "H": 0.32}, "charges_of_unlike_sites_e": {"C1": 0.54, "C2": 0.53, "C3": 1.96, "C4": 1.97, "C5": 2.01, "C6": 1.95, "C7": 1.96, "C8": 2.02, "C9": 0.0, "C10": 0.0, "C11": -0.03, "N1": -1.31, "N2": -1.28, "N3": -1.34, "N4": -1.34, "N5": -1.28, "N6": -1.34, "N7": -1.34, "H1": 0.11, "H2": 0.11, "H3": 0.54, "H4": 0.54, "H5": 0.54, "H6": 0.53, "H7": 0.1, "H8": 0.1}, "mean_basin_volumes_Å3": {"Ag": 20.6, "C": 6.5, "O": 16.3, "N": 13.0, "H": 3.8}}, "ground_state": {"method": "r²SCAN+rVV10", "program": "our DFT code", "energy_above_hull_meV_per_atom": 107, "magnetic_order": "none"}, "notes_on_the_results": {"notes": ["The remaining notes are on the crystal's structure and ground state.", "Its volume ends 6% smaller than in the measured structure from which it began. The calculation leaves out thermal and zero-point expansion."]}, "run_times": {"this_property": ["Our DFT code, r²SCAN+rVV10 single point with Bader charges (68 atoms, 72 k-points): 60 s on 16 vCPUs (AMD EPYC)."]}}